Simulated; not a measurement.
{"formula": "Sr2B5O9(OH)·H2O", "space_group": "P1", "property": "doping limits", "method": {"name": "r²SCAN supercells of the charged native defects, at one k-point, corrected for their size, and set against HSE06's band edges", "program": "VASP 6.6.1, with our DFT code for the band edges and the permittivity, and pydefect 0.10.1 for the correction", "known_error": "Where two crystals' limits differed by 0.75 eV or more, the one with the lower value had reached the higher measured carrier density in 26 of 26 p-type pairs, mostly against three oxides, and 36 of 47 n-type ones, and in wide gaps the limits can be too hopeful by 0.7 eV or more."}, "notes": ["A limit is the Fermi level at which the first of these native defects costs nothing, and says nothing of whether a dopant dissolves or is shallow.", "The remaining notes are on the crystal's structure and ground state.", "The gap in r²SCAN is typically 20 to 30% too narrow, by our tests."], "caution": "Some of these results are doubtful; see the notes after them.", "structure": {"cell": {"a": 6.495, "b": 6.512, "c": 11.329, "alpha": 88.33, "beta": 86.12, "gamma": 61.37}, "sites": [["Sr", "1a", 0, 0, 0], ["Sr", "1a", 0.0033, 0.813, 0.4759], ["Sr", "1a", 0.4132, 0.9532, 0.6879], ["Sr", "1a", 0.4126, 0.4544, 0.1946], ["H", "1a", 0.925, 0.6468, 0.7259], ["H", "1a", 0.9633, 0.2597, 0.2273], ["H", "1a", 0.8685, 0.2076, 0.7617], ["H", "1a", 0.8976, 0.7481, 0.2353], ["H", "1a", 0.9232, 0.9395, 0.7349], ["H", "1a", 0.9198, 1.0316, 0.233], ["B", "1a", 0.3119, 0.3432, 0.9563], ["B", "1a", 0.353, 0.1617, 0.4163], ["B", "1a", 0.4028, 0.4138, 0.7477], ["B", "1a", 0.4158, 0.9181, 0.2393], ["B", "1a", 0.4949, 0.6029, 0.9089], ["B", "1a", 0.493, 0.4109, 0.5218], ["B", "1a", 0.5301, 0.9153, 0.0144], ["B", "1a", 0.5754, 0.7247, 0.4329], ["B", "1a", 0.8715, 0.5236, 0.9949], ["B", "1a", 0.9055, 0.3313, 0.4746], ["O", "1a", 0.0163, 0.7919, 0.2487], ["O", "1a", 0.0963, 0.3571, 0.0148], ["O", "1a", 0.1381, 0.1691, 0.4789], ["O", "1a", 0.3097, 0.3139, 0.8276], ["O", "1a", 0.3185, 0.5623, 0.9772], ["O", "1a", 0.3363, 0.1367, 0.2852], ["O", "1a", 0.3727, 0.372, 0.4266], ["O", "1a", 0.3987, 0.3584, 0.6333], ["O", "1a", 0.4004, 0.881, 0.1228], ["O", "1a", 0.4413, 0.8475, 0.9156], ["O", "1a", 0.441, 0.6571, 0.5192], ["O", "1a", 0.497, 0.5499, 0.7811], ["O", "1a", 0.5033, 0.7252, 0.3109], ["O", "1a", 0.5109, 0.1457, 0.0079], ["O", "1a", 0.5511, 0.9525, 0.4603], ["O", "1a", 0.7306, 0.4449, 0.9512], ["O", "1a", 0.7499, 0.2541, 0.5118], ["O", "1a", 0.7867, 0.7529, 0.0234], ["O", "1a", 0.8305, 0.5535, 0.4344], ["O", "1a", 0.8507, 0.2111, 0.2076], ["O", "1a", 0.8512, 0.7934, 0.6846], ["O", "1a", 0.9887, 0.0471, 0.7706]], "relaxed_in": "r²SCAN", "starting_structure": "a measured one from the Crystallography Open Database"}, "values": {"host_band_gap_eV": 6.95, "p_type_limit_above_valence_band_eV": null, "n_type_limit_below_conduction_band_eV": null, "growth_for_these_limits": "the best for each doping", "are_only_lower_bounds": true}, "ground_state": {"method": "r²SCAN", "program": "our DFT code", "energy_above_hull_meV_per_atom": 0, "magnetic_order": "none"}, "notes_on_the_results": {"notes": ["The limits are from vacancies of Sr, H, B and O; the vacancy of a whole OH ion; interstitial Sr, H, B and O; the antisites O on Sr, O on H, O on B, Sr on O, H on O, B on O, B on H, H on Sr and H on B. Of the sites of Sr, H, B and O, only three each were calculated. Net charges are in brackets, with any spin. With its electrons paired, each is taken at its usual charges, or, if it has none, at growing charges of both signs, up to one that is too great for it, and beyond 4 only as far as its ions' full charges lead. Unpaired electrons are tried where one of those states has a level for them. A listed state needn't be the defect's stable one anywhere in the gap, and at a high charge may include carriers that the host traps beside it. No molecular ion was calculated as an interstitial. The supercell has 126 atoms, and its images lie 11.2 Å apart. There, at one mean-value k-point, away from Γ, VASP relaxed 180 defect structures with PBEsol, and then, with r²SCAN, each defect's best at each charge that it held. A relaxation stops, often at its first step in the second functional, once it is predicted to gain under 4 meV more in the first or 8 meV in the second, and that gain is counted. One that runs out of steps may have up to 50 meV left. The size correction (after Kumagai and Oba) uses a static permittivity of 6.6 to 8.7 by axis.", "Aligned by the mean electrostatic potential, HSE06's valence-band top lies 0.86 eV below r²SCAN's, and its conduction-band bottom 0.36 eV above r²SCAN's, whose gap is 5.73 eV with the supercell's settings. HSE06 can make a gap this wide too narrow, and both limits too hopeful. In our tests the limits were up to 0.7 eV too hopeful in main-group oxides and nitrides, and the gaps fell shortest in salts, while those of titanates and a tantalate were about right. The chemical potentials are bounded by the crystal's competing phases, calculated in our DFT code with r²SCAN at 0 K, and by H₂ and O₂ at 1000 K and 1 bar, with free energies from CODATA and the NIST-JANAF tables. Any lower form of its own formula is ignored.", "p-type limit: not settled, since a calculation gave no energy for interstitial Sr (2+), which might pin first. The structures that did settle put it at 1.93 eV or more, counted from the valence-band top into the gap. With the Fermi level at that value, the OH vacancy (+) costs nothing. This is with chemical potentials, counted from the elements at 0 K, of −6.19 eV for Sr, −1.02 eV for H, −5.03 eV for B and −1.10 eV for O, in equilibrium with O₂ gas at 1000 K and 1 bar, solid SrB₃O₄(OH)₃ (structure by analogy), solid SrB₃O₄(OH)₃·H₂O from OQMD and solid SrB₂O(OH)₆·2H₂O (structure by analogy). The limit depends on how stable solid SrB₃O₄(OH)₃ and solid SrB₂O(OH)₆·2H₂O really are, for which only a predicted structure was used.", "In that growth, with the Fermi level at the valence-band top, the formation energies, in the order in which the donors would pin it, are −1.93 eV for the OH vacancy (+), −1.87 eV for interstitial H (+), −2.78 eV for B on H (2+), −2.05 eV for the O vacancy (2+), −2.16 eV for interstitial B (3+), 0.56 eV for H on O (+), 1.69 eV for Sr on O (3+, spin 1/2), 3.45 eV for B on O (3+), 1.63 eV for O on H (+), 1.93 eV for the O vacancy (+, spin 1/2), 4.05 eV for Sr on O (2+), 2.24 eV for B on H (+, spin 1/2), 6.47 eV for B on O (2+, spin 1/2), 4.25 eV for O on B (+), 5.40 eV for O on Sr (+, spin 1/2), 8.39 eV for B on O (+) and 9.37 eV for Sr on O (+, spin 1/2). For a lower form of the O vacancy (2+), a lower form of interstitial B (3+), O on H (3+), a lower form of Sr on O (2+), a lower form of B on O (+), a lower form of B on O (3+) and B on O (5+) there is only a rough estimate from PBEsol, by which each would pin the Fermi level later. Around the OH vacancy (+), one H atom nearby moves 1.5 Å.", "n-type limit: not settled, since a calculation gave no energy for H on Sr (−), which might pin first. The structures that did settle put it at 2.73 eV or more, counted from the conduction-band bottom into the gap. With the Fermi level at that value, the H vacancy (−) costs nothing. This is with chemical potentials, counted from the elements at 0 K, of −5.33 eV for Sr, −0.71 eV for H, −3.93 eV for B and −1.84 eV for O, in equilibrium with H₂ gas at 1000 K and 1 bar, solid Sr₂B₅O₉(OH) from the Materials Project and solid Sr₃B₆O₁₁(OH)₂ from the Materials Project.", "In that growth, with the Fermi level at the conduction-band bottom, the formation energies, in the order in which the acceptors would pin it, are −2.73 eV for the H vacancy (−), −5.37 eV for interstitial O (2−), −5.18 eV for the Sr vacancy (2−), −6.78 eV for O on H (3−), −4.03 eV for H on B (2−), −4.86 eV for the B vacancy (3−), −4.74 eV for O on Sr (3−, spin 1/2), −2.88 eV for O on H (2−, spin 1/2), −1.14 eV for interstitial O (−, spin 1/2), −1.13 eV for interstitial H (−), −1.76 eV for the B vacancy (2−, spin 1/2), −2.22 eV for O on B (3−), −1.32 eV for O on Sr (2−), −0.14 eV for O on H (−), −0.11 eV for H on B (−, spin 1/2), 0.00 eV for the Sr vacancy (−, spin 1/2), 1.10 eV for O on B (2−, spin 1/2), 3.10 eV for B on O (3−), 4.33 eV for B on O (2−, spin 1/2), 3.05 eV for O on B (−), 3.49 eV for O on Sr (−, spin 1/2) and 4.96 eV for B on O (−). For a lower form of the B vacancy (3−), a lower form of O on Sr (2−), O on Sr (4−), a lower form of O on B (3−), O on B (5−), Sr on O (2−), Sr on O (4−) and a lower form of H on B (2−) there is only a rough estimate from PBEsol, by which each would pin the Fermi level later. Around the H vacancy (−), its nearest O (at first 1.07 Å away) moves about 0.4 Å outwards.", "O on Sr (2+), O on H (2+), O on B (3+) and O on B (2+) are left out, since each doesn't hold that charge here, and takes electrons from the valence band or from distant atoms. Sr on O (4+) and O on B (4−) are left out, since each gave no energy, so a limit may in truth lie deeper in the gap. Whether a defect holds a charge was tested only in PBEsol or r²SCAN, so a state that is left out might be held with the Fermi level between r²SCAN's band edge and HSE06's. One of the runs for each of O on Sr (2+), O on H (+), O on H (3+), O on B (3+), Sr on O (2+), B on O (3+), B on O (5+), B on O (2+, spin 1/2), O on Sr (2−), O on Sr (4−), O on H (−), O on H (3−), O on B (3−), O on B (5−), O on B (2−, spin 1/2) and Sr on O (4−) gave no usable energy, so a cheaper form may have been missed.", "Another form of this crystal is 4 meV per atom lower, so this one may be unstable to a distortion that this supercell can't hold."]}, "run_times": {"this_property": ["Our DFT code, r²SCAN single point (42 atoms, 24 k-points): 6 s on 16 vCPUs (AMD EPYC).", "Our DFT code, HSE06 single point with band energies (42 atoms, 18 k-points, bands at 2 k-points): 2.1 min on 16 vCPUs (AMD EPYC).", "Our DFT code, r²SCAN single point with band energies (42 atoms, 60 k-points, bands at 4 k-points): 10 s on 16 vCPUs (AMD EPYC).", "Our DFT code, r²SCAN DFPT Γ-point phonons, permittivity and Born charges with their ground state (42 atoms, 24 k-points, further k-points of its own for the field's response): 2.0 min on 16 vCPUs (AMD EPYC).", "pydefect, finite-size charge corrections, 174 runs: 1 to 4 s each on 4 vCPUs, summing to 6.6 min.", "Our DFT code, r²SCAN DFPT permittivity and Born charges with their ground state (42 atoms, 24 k-points, further k-points of its own for the field's response): 40 s on 16 vCPUs (Intel Xeon).", "Our DFT code, RPA@r²SCAN dielectric matrix at one q-point with its ground state (42 atoms, 4 k-points, 1,751 empty bands, 150 eV screening cutoff): 3.5 min on 16 vCPUs (Intel Xeon).", "Our DFT code, DD-RSH-CAM single point (42 atoms, 18 k-points): 3.5 min on 16 vCPUs (Intel Xeon).", "Our DFT code, DD-RSH-CAM's screened stand-in single point with band energies (42 atoms, 18 k-points, bands at 2 k-points): 5.5 min on 16 vCPUs (Intel Xeon).", "Its runs, timed or not, include those on the perfect crystal, and any on an element, but not those behind its hull of competing phases."]}}